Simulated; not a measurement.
{"formula": "Ag2W2O7", "space_group": "P-1", "property": "Seebeck coefficient against doping and temperature", "of": {"carriers": "electrons"}, "method": {"name": "Boltzmann equation at a constant relaxation time, on HSE06's bands with spin–orbit coupling, as our own script fitted them to its levels and r²SCAN's", "program": "The DFT code and BoltzTraP2 26.3.1", "known_error": "In our only tests with gaps over 1 eV in r²SCAN, on three oxides and TiCoSb, whose gaps reach 2.2 eV, it fell short of all 14 measured coefficients, typically by a third."}, "notes": ["BoltzTraP2 interpolated the bands from 603 k-points that symmetry leaves distinct, and misses further points near the edges by about 1 meV.", "Each mass is that of one parabolic band with as many electrons and the same conductivity or Seebeck coefficient.", "While one sign of carrier conducts, the coefficient depends on how the relaxation time changes with energy, and not on its length. The second set of values has scattering in proportion to the density of states, which in doped crystals missed measurements by more, nearly always falling short, and sometimes had the wrong sign.", "The highest power factor is sought among the dopings of 10¹⁷ to 10²¹ per cm³ that give the coefficient the carriers' own sign, and leave the Fermi level within 0.5 eV of the gap.", "Doping only moves the Fermi level in the static crystal's bands, which is crude at 10²¹ per cm³. Phonon drag and polarons are left out, and whether the crystal can be so doped or so heated isn't calculated.", "The remaining notes are on the crystal's structure and ground state.", "r²SCAN puts Cu's and Ag's filled d levels too high, so such a compound's gap is typically 0.8 to 1.5 eV too narrow, and can close."], "caution": "Some of these results are doubtful; see the notes after them.", "values": {"net_doping_per_cm3": [1e+18, 1e+19, 1e+20, 1e+21], "seebeck_coefficient_microvolt_per_K": {"300 K": [-638, -439, -243, -66], "600 K": [-701, -502, -304, -112], "900 K": [-731, -533, -334, -135]}, "seebeck_coefficient_with_scattering_by_density_of_states_microvolt_per_K": {"300 K": [-608, -411, -222, -52], "600 K": [-683, -485, -288, -101], "900 K": [-721, -523, -325, -133]}, "seebeck_coefficient_by_axis_microvolt_per_K": {"best conducting": {"300 K": [-638, -440, -243, -66], "600 K": [-700, -502, -304, -112], "900 K": [-731, -532, -334, -135]}, "second": {"300 K": [-630, -432, -238, -72], "600 K": [-708, -509, -312, -122], "900 K": [-741, -542, -344, -144]}, "third": {"300 K": [-644, -446, -245, -42], "600 K": [-683, -485, -285, -82], "900 K": [-706, -508, -308, -105]}}, "conductivity_over_relaxation_time_1e18_per_ohm_m_s": {"300 K": [0.026, 0.26, 2.5, 23], "600 K": [0.023, 0.23, 2.3, 21], "900 K": [0.021, 0.21, 2.1, 19]}, "conductivity_over_relaxation_time_by_axis_1e18_per_ohm_m_s": {"best conducting": {"300 K": [0.069, 0.69, 6.9, 62], "600 K": [0.063, 0.63, 6.3, 57], "900 K": [0.057, 0.57, 5.7, 52]}, "second": {"300 K": [0.0065, 0.065, 0.63, 5.6], "600 K": [0.0059, 0.059, 0.59, 5.5], "900 K": [0.0056, 0.056, 0.56, 5.2]}, "third": {"300 K": [0.0015, 0.015, 0.15, 1.1], "600 K": [0.0013, 0.013, 0.12, 0.96], "900 K": [0.001, 0.01, 0.1, 0.8]}}, "fermi_level_above_the_conduction_band_bottom_eV": {"300 K": [-0.13, -0.07, 0.0, 0.11], "600 K": [-0.31, -0.19, -0.07, 0.1], "900 K": [-0.5, -0.33, -0.14, 0.08]}, "conductivity_mass_in_electron_masses": {"300 K": [1.1, 1.1, 1.1, 1.2], "600 K": [1.2, 1.2, 1.2, 1.3], "900 K": [1.3, 1.3, 1.3, 1.5]}, "seebeck_mass_in_electron_masses": {"300 K": [3.1, 3.0, 3.0, 2.3], "600 K": [2.5, 2.5, 2.4, 2.1], "900 K": [2.1, 2.1, 2.1, 1.8]}, "highest_power_factor_over_relaxation_time_1e10_W_per_m_K2_s": {"300 K": 17, "600 K": 32, "900 K": 39}, "doping_at_that_power_factor_per_cm3": {"300 K": 2e+20, "600 K": 5e+20, "900 K": 6e+20}, "seebeck_coefficient_at_that_power_factor_microvolt_per_K": {"300 K": -169, "600 K": -174, "900 K": -185}, "gap_of_these_bands_eV": 2.83}, "structure": {"cell": {"a": 6.014, "b": 7.084, "c": 7.605, "alpha": 72.55, "beta": 85.53, "gamma": 76.52}, "sites": [["Ag", "2i", 0.2212, 0.2132, 0.2452], ["Ag", "2i", 0.2237, 0.835, 0.539], ["W", "2i", 0.2321, 0.2465, 0.7239], ["W", "2i", 0.2254, 0.7906, 0.046], ["O", "2i", 0.0733, 0.7865, 0.2954], ["O", "2i", 0.1075, 0.1426, 1.0018], ["O", "2i", 0.1654, 0.5052, 0.6983], ["O", "2i", 0.2771, 0.5361, 0.0686], ["O", "2i", 0.2987, 0.9016, 0.8046], ["O", "2i", 0.3424, 0.2271, 0.5051], ["O", "2i", 0.482, 0.816, 0.1536]], "relaxed_in": "r²SCAN", "starting_structure": "a measured one from the Crystallography Open Database"}, "ground_state": {"method": "r²SCAN", "program": "dft", "energy_above_hull_meV_per_atom": 0, "magnetic_order": "none"}, "notes_on_the_results": {"notes": ["The bands are r²SCAN's, corrected by a fit to HSE06's own levels at 37 k-points. Near the edges the fit misses a point that is left out of it by about 2 meV, on average.", "The bands have a gap of 2.83 eV, against a gap of 1.78 eV in r²SCAN with spin–orbit coupling.", "Within 0.3 eV of their bottom, the conduction bands have minima at Γ (one valley).", "The values without an axis are for grains of all orientations side by side. In so low a symmetry the axes are the conductivity's principal ones, which are found anew at each doping and temperature. It can conduct under 5% as well along the third as it does at best, so the coefficient there is of little use.", "The remaining notes are on the crystal's structure and ground state.", "The crystal's relaxation moved far from the starting structure."]}, "run_times": {"this_property": ["r²SCAN+SOC single point with band energies, 12 runs (22 atoms, 36 k-points): from 19 s (bands at 8 k-points) to 66 s (bands at 61 k-points) on 16 vCPUs (AMD EPYC), summing to 10 min.", "Gaussian-process model of a hybrid's correction to the bands, 3 runs: 2 to 3 s each on 4 vCPUs (AMD EPYC), summing to 8 s.", "HSE06+SOC single point with band energies, 4 runs (22 atoms, 12 k-points, light settings): from 64 s (bands at 6 k-points) to 84 s (bands at 9 k-points) on 32 vCPUs (AMD EPYC), summing to 4.8 min.", "BoltzTraP2, band interpolation and Boltzmann transport (22 atoms, 10 bands, 603 irreducible k-points): 8 s on 4 vCPUs (AMD EPYC).", "BoltzTraP2, band interpolation and search for valleys (22 atoms, 10 bands, 603 irreducible k-points): 5 s on 4 vCPUs (AMD EPYC).", "Together these used 5.3 vCPU-hours."]}}